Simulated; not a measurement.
{"material": "amorphous Sn₇₂In₁₇Ga₁₁ oxide", "family": "amorphous oxide semiconductors", "design": {"base": "Sn", "second": "In", "second_percent": 17, "third": "Ga", "third_percent": 11, "fourth": null, "fourth_percent": 0}, "nominal_atomic_percent": {"Ga": 3.85, "In": 5.94, "O": 65.03, "Sn": 25.17}, "method": "One cell of this glass, which learned potentials quenched from the melt and DFT then relaxed. One cell's values scatter about the glass's. Springs kept the hot anions from pairing. So fast a quench leaves more disorder than a real glass has, and the composition may really crystallise or unmix. VASP then calculated the cells in r²SCAN+rVV10 at one k-point, without spin. A cell counts as relaxed if no force is over 0.15 eV/Å. A learned potential proposes how the ions follow a strain or a field, and directions in which it slides are pinned. That can leave one cell's modulus a fifth too high. The moduli are Voigt's averages, an upper bound. Neighbours are counted within 1.32 times the cation's usual distance to its three nearest anions, and their means are over the cations. The mean bond length averages each kind of bond's median. The formation energy is from the elements' crystals and molecules, whose runs had their own cutoff and k-meshes, with no correction. The electrons' responses are plain r²SCAN's. The spectrum is of independent electrons on a finer mesh, with the empty bands raised by HSE06's shift. Tauc's line is fitted where α is 30,000 to 200,000 per cm, and no gap is given where it ends well below the cells' lowest transitions. The index is at 633 nm, from ε∞ in a finite field, with that spectrum's dispersion.", "check_against_measurements": {"summary": "Against measurements on dense films and bulk glasses of oxides and oxynitrides, this method's mean error, and its root-mean-square error in a change, were: density 1% low and 5% (45 cases); Young's modulus 18% low and 21% (29 cases); index 1% high and 3% (34 cases); dielectric constant κ 3% low and 37% (76 cases); Tauc gap 13% low and 23% (31 cases, and 1 with no value). Over amorphous materials of all sorts, they were 1% high and 2% for 50 bond lengths, and 1% high and 13% for 53 coordination numbers. No formation energy or thermal conductivity was compared.", "properties": {"density": {"bar": "met", "least_change_taken_as_resolved": "12%"}, "Young's modulus": {"bar": "missed, with an error in a change of 21% (23% among films), against a bar of 11% and 64% for predicting no change", "least_change_taken_as_resolved": "26%"}, "refractive index": {"bar": "missed, with an error in a change of 4.1% among films, against a bar of 3.5% and 19% for predicting no change", "least_change_taken_as_resolved": "7%"}, "dielectric constant κ": {"bar": "missed, with an error in a change of 37% (45% among films), against a bar of 15% and 90% for predicting no change", "least_change_taken_as_resolved": "57%"}, "mean bond length": {"bar": "missed, with an error in a change of 2.7% among films, against a bar of 2% and 22% for predicting no change", "least_change_taken_as_resolved": "4%"}, "mean coordination number": {"bar": "missed, with an error in a change of 13% (15% among films), against a bar of 10% and 69% for predicting no change", "least_change_taken_as_resolved": "17%"}}}, "atoms_in_the_cell": {"Ga": 4, "In": 6, "O": 65, "Sn": 25}, "density_g_per_cm3": 6.272, "youngs_modulus_gpa": 104.5, "mean_coordination": 5.6, "mean_bond_length_angstrom": 2.065, "formation_energy_ev_per_atom": -1.736, "bulk_modulus_gpa": 103.451, "shear_modulus_gpa": 39.237, "failures": [], "structure_from_the_learned_potential": {"cubic_cell_side_angstrom": 10.984, "positions_angstrom": {"Ga": [[6.398, 7.412, 2.544], [3.823, 4.69, 4.135], [4.431, 2.919, 7.253], [3.114, 5.705, 7.213]], "In": [[10.595, 0.456, 1.421], [3.636, 10.781, 6.59], [2.913, 0.149, 0.477], [10.587, 0.32, 5.919], [9.319, 8.979, 2.808], [10.917, 7.69, 0.011]], "O": [[8.508, 3.912, 0.914], [7.277, 6.202, 0.766], [7.953, 3.401, 3.396], [5.231, 3.797, 3.286], [8.085, 8.172, 6.911], [10.43, 1.361, 10.565], [5.039, 9.181, 6.142], [5.374, 4.492, 0.612], [10.716, 3.038, 5.967], [1.56, 0.188, 2.06], [10.298, 5.398, 3.48], [9.388, 9.729, 9.391], [5.1, 7.42, 1.31], [3.838, 2.982, 5.375], [1.176, 6.969, 1.548], [3.812, 1.846, 1.727], [3.898, 5.986, 5.451], [1.502, 6.976, 4.504], [5.053, 1.136, 7.347], [3.255, 8.74, 3.154], [1.284, 0.978, 4.962], [4.726, 2.041, 9.731], [2.062, 3.982, 3.983], [8.597, 10.953, 2.28], [9.17, 7.79, 4.447], [7.299, 5.973, 3.309], [3.143, 7.492, 7.54], [2.07, 2.155, 10.679], [7.342, 8.855, 1.975], [4.09, 4.466, 8.109], [2.094, 10.759, 9.472], [0.775, 8.04, 9.162], [8.041, 1.952, 8.24], [8.626, 0.663, 5.44], [6.377, 1.242, 2.328], [2.754, 4.693, 0.031], [4.292, 9.798, 8.542], [6.212, 8.018, 9.513], [10.036, 1.842, 3.011], [6.284, 3.256, 6.767], [6.213, 6.459, 6.812], [5.89, 7.756, 4.293], [6.342, 1.341, 4.804], [6.761, 5.149, 9.439], [6.889, 10.498, 7.948], [9.041, 4.607, 8.493], [2.396, 9.369, 5.599], [9.133, 7.247, 9.793], [7.346, 0.466, 10.484], [0.518, 3.459, 8.873], [5.001, 10.509, 0.249], [3.259, 5.882, 2.722], [8.487, 5.154, 6.006], [3.798, 0.289, 4.339], [10.574, 6.706, 6.943], [10.361, 9.314, 1.128], [2.487, 1.767, 7.312], [1.599, 4.725, 6.703], [10.708, 9.338, 6.707], [3.604, 6.995, 10.312], [0.057, 9.659, 4.062], [10.628, 0.863, 7.907], [2.493, 9.056, 0.3], [10.591, 5.487, 10.852], [0.649, 3.812, 1.725]], "Sn": [[6.785, 10.607, 1.209], [8.048, 1.407, 3.628], [3.122, 7.512, 1.419], [1.726, 2.879, 5.653], [9.058, 0.626, 9.267], [6.201, 8.509, 7.637], [0.065, 7.95, 5.34], [2.731, 8.586, 9.247], [8.627, 5.389, 10.374], [6.803, 4.467, 2.044], [9.796, 8.252, 8.171], [1.237, 5.568, 3.019], [4.769, 1.825, 3.561], [7.198, 4.799, 7.529], [10.548, 4.646, 7.141], [1.217, 1.484, 8.931], [5.543, 0.263, 9.361], [7.573, 6.809, 5.258], [0.947, 4.018, 10.744], [7.033, 1.268, 6.692], [5.555, 6.435, 10.521], [2.024, 10.364, 3.81], [3.866, 7.95, 5.006], [3.944, 3.146, 0.186], [9.799, 3.765, 2.535]]}}, "structure_relaxed_by_dft": {"cubic_cell_side_angstrom": 10.962, "positions_angstrom": {"Ga": [[6.399, 7.38, 2.525], [3.841, 4.68, 4.124], [4.405, 2.915, 7.234], [3.099, 5.694, 7.197]], "In": [[10.577, 0.478, 1.428], [3.607, 10.74, 6.586], [2.916, 0.151, 0.461], [10.562, 0.368, 5.915], [9.304, 8.969, 2.814], [10.878, 7.694, 0.012]], "O": [[8.495, 3.889, 0.931], [7.271, 6.194, 0.77], [7.934, 3.38, 3.424], [5.24, 3.783, 3.269], [8.068, 8.16, 6.88], [10.388, 1.423, 10.567], [5.011, 9.156, 6.112], [5.36, 4.486, 0.619], [10.68, 3.016, 5.936], [1.565, 0.202, 2.038], [10.309, 5.356, 3.541], [9.364, 9.734, 9.381], [5.09, 7.415, 1.289], [3.84, 2.976, 5.35], [1.164, 6.961, 1.552], [3.789, 1.848, 1.736], [3.919, 5.963, 5.455], [1.531, 6.962, 4.504], [5.026, 1.127, 7.35], [3.255, 8.744, 3.119], [1.283, 0.983, 4.931], [4.721, 2.027, 9.738], [2.077, 3.955, 3.932], [8.574, 10.934, 2.287], [9.186, 7.756, 4.439], [7.307, 5.936, 3.312], [3.106, 7.485, 7.51], [2.063, 2.15, 10.659], [7.336, 8.836, 1.966], [4.051, 4.446, 8.132], [2.1, 10.747, 9.407], [0.759, 8.027, 9.137], [7.992, 1.961, 8.224], [8.597, 0.655, 5.449], [6.36, 1.25, 2.317], [2.717, 4.7, 0.098], [4.293, 9.754, 8.53], [6.21, 7.985, 9.48], [10.024, 1.822, 3.056], [6.261, 3.247, 6.72], [6.225, 6.411, 6.798], [5.88, 7.723, 4.276], [6.311, 1.295, 4.795], [6.745, 5.115, 9.422], [6.87, 10.463, 7.918], [9.04, 4.578, 8.49], [2.362, 9.331, 5.577], [9.103, 7.229, 9.755], [7.328, 0.471, 10.468], [0.556, 3.495, 8.841], [4.992, 10.466, 0.257], [3.282, 5.901, 2.729], [8.512, 5.125, 6.007], [3.787, 0.279, 4.341], [10.568, 6.713, 6.925], [10.352, 9.319, 1.134], [2.48, 1.779, 7.273], [1.584, 4.721, 6.64], [10.676, 9.358, 6.693], [3.587, 6.967, 10.266], [0.066, 9.645, 4.03], [10.598, 0.897, 7.906], [2.473, 9.042, 0.284], [10.558, 5.484, 10.87], [0.628, 3.777, 1.732]], "Sn": [[6.772, 10.588, 1.21], [8.027, 1.389, 3.639], [3.112, 7.497, 1.397], [1.719, 2.878, 5.605], [9.041, 0.659, 9.263], [6.178, 8.477, 7.602], [0.107, 7.969, 5.339], [2.711, 8.569, 9.213], [8.61, 5.375, 10.358], [6.798, 4.441, 2.043], [9.767, 8.257, 8.149], [1.252, 5.558, 3.009], [4.751, 1.817, 3.563], [7.201, 4.753, 7.52], [10.51, 4.653, 7.088], [1.229, 1.512, 8.897], [5.53, 0.247, 9.345], [7.583, 6.78, 5.245], [0.921, 4.003, 10.737], [6.995, 1.245, 6.681], [5.541, 6.412, 10.491], [2.021, 10.351, 3.786], [3.85, 7.921, 4.959], [3.923, 3.152, 0.197], [9.779, 3.743, 2.578]]}}, "run_times": ["melt and quench on the learned potential PET-MAD-S 1.6 (with VASP's single points, to correct its pressure), 6 runs (100 to 103 atoms): 1,959 to 5,324 s each on 16 vCPUs (AMD EPYC, Intel Xeon).", "r²SCAN+rVV10 relaxation in VASP, 6 runs (100 to 103 atoms): 1,002 to 3,331 s each on 16 vCPUs (AMD EPYC).", "r²SCAN response to a field in VASP, 4 runs (100 to 103 atoms): 2,237 to 3,007 s each on 16 vCPUs (AMD EPYC).", "r²SCAN+rVV10 force constants in VASP, 4 runs (100 to 103 atoms): 1,476 to 1,918 s each on 16 vCPUs (AMD EPYC).", "r²SCAN+rVV10 elastic constants in VASP, 6 runs (100 to 103 atoms): 2,511 to 3,632 s each on 16 vCPUs (AMD EPYC).", "HSE06 levels in VASP, 4 runs (100 to 103 atoms): 257 to 494 s each on 16 vCPUs (AMD EPYC, Intel Xeon).", "r²SCAN optical spectrum in VASP, 4 runs (100 to 103 atoms): 1,239 to 1,927 s each on 16 vCPUs (AMD EPYC, Intel Xeon)."]}